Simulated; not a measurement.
{"formula": "NbNiSi2", "space_group": "P4/nmm", "property": "Bader charges", "method": {"name": "r²SCAN, with Bader's analysis of the density", "program": "our DFT code", "known_error": "In our tests on over 100 crystals, our DFT code's and VASP's mean charges of an element differed by 0.01 e in the median, and by about 0.3 e at most, in perchlorates, where our DFT code's match a calculation with all the electrons."}, "notes": ["Sites are numbered by element in the order of the structure's list, and are given only where an element's atoms differ by 0.05 e or more.", "A Bader charge is not an oxidation state: in a salt it's usually smaller, and in an alloy it also counts how the atoms share the space.", "Our own script averages the atoms' charges, and gives any maximum of the density on a bond between two like atoms of a non-metal or metalloid to those atoms.", "Electrons between the atoms, as in an electride, count as an atom's unless the density has a maximum there.", "The remaining notes are on the crystal's structure and ground state.", "r²SCAN can give a metal moments that are too large, or that the real one lacks, and can choose the wrong order."], "caution": "The crystal's structure or ground state is in some doubt; see the notes after the results.", "structure": {"origin_choice": 2, "cell": {"a": 3.559, "c": 8.672}, "sites": [["Nb", "2c", 0.25, 0.25, 0.2706], ["Ni", "2a", 0.75, 0.25, 0], ["Si", "2b", 0.75, 0.25, 0.5], ["Si", "2c", 0.25, 0.25, 0.8326]], "relaxed_in": "r²SCAN", "starting_structure": "a calculated one from the Alexandria database"}, "values": {"mean_charges_e": {"Nb": 1.04, "Ni": -0.43, "Si": -0.31}, "charges_of_unlike_sites_e": {"Si1": -0.39, "Si2": -0.23}, "mean_basin_volumes_Å3": {"Nb": 13.8, "Ni": 11.6, "Si": 14.8}}, "ground_state": {"method": "r²SCAN", "program": "our DFT code", "energy_above_hull_meV_per_atom": 29, "magnetic_order": "antiferromagnetic", "kind_of_order_is_decided_in_this_method": false}, "notes_on_the_results": {"notes": ["The remaining notes are on the crystal's structure and ground state.", "The magnetic order is undecided, since the lowest states are too close to rank with confidence."]}, "run_times": {"this_property": ["Our DFT code, r²SCAN single point with Bader charges (16 atoms, 392 k-points, spin-polarised): 33 s on 16 vCPUs (AMD EPYC)."]}}